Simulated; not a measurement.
{"property": "core-level binding energies and their shifts (XPS)", "surface": "hydroxylated wurtzite ZnO(0001), with 5.6 bridging OH per nm²", "species": "AlCl3 (aluminium trichloride), adsorbed whole. Its Al is bonded to 2 O of the surface; 2 of its Cl are each bonded to 1 Zn of the surface. Within the slab 4 Zn–O bonds opened.", "structure_from": "r²SCAN+rVV10 in our DFT code relaxed it, after a search with a learned potential. It's the lowest structure found in which the adsorbate stays whole, but the search also met a lower product of a reaction. In that functional it lies at -3.95 eV from the clean slab and the free adsorbate.", "series": ["Core levels after adsorption of the methylaluminium chlorides on hydroxylated wurtzite ZnO(0001), with 5.6 bridging OH per nm², changing the number of Cl", "Core levels after adsorption of compounds of Al on hydroxylated wurtzite ZnO(0001), with 5.6 bridging OH per nm², changing the ligands", "Core levels after adsorption of the compounds MCl3 on hydroxylated wurtzite ZnO(0001), with 5.6 bridging OH per nm², changing the central atom M", "Core levels after adsorption of AlCl3 on hydroxylated (0001) faces of semiconductors, changing the compound", "Core levels after adsorption of AlCl3 on hydroxylated crystalline oxides, changing the oxide"], "slab": "The slab was cut from the bulk crystal, with 4 bilayers, of which the lowest 2 are held. It has one OH for every two top Zn, at places that were sought with the learned potential PET-MAD and ranked in r²SCAN+rVV10. Its back has H on half of the O, which fills its bands. Here its cell has 12 H, 54 O, 48 Zn, Al and 3 Cl in all, on 1.08 nm², which makes 0.92 of the added species per nm². The slab is undoped, so the field of the crystal's spontaneous polarisation isn't screened by carriers.", "definition": "A binding energy is the energy that takes one electron out of that atom's core shell, with the other electrons relaxed and the nuclei held, as in the main line of an X-ray photoelectron spectrum (XPS). It counts from the clean face's vacuum level, with the substrate's own lines held where they are on the clean face, as spectra are aligned in practice. A measured spectrum counts from the sample's Fermi level, and so lies several eV lower, so it's the distances between the lines here, the substrate's included, that compare with one. A shift is this line less the other, so that a positive one is a higher binding energy. Its initial-state part is the change in the depth of the shell's Kohn–Sham level without a hole, and its final-state part is the rest, which is negative where the hole is better screened. Satellites, multiplets and vibrations are left out.", "method": "Plane-wave PAW DFT in VASP 6.6.1, in r²SCAN, HSE06 and PBEsol, all on that one structure, with a cutoff of 450 eV, real-space projectors, Gaussian smearing of 0.05 eV, the Γ point, and the Coulomb kernel cut off across the vacuum. The PAW files are H, O, Zn, Al_GW and Cl_GW. Each energy is the difference of two self-consistent total energies, with and without the hole (ΔSCF). The hole is spherical and has no spin, and the rest of the core is frozen. The runs have no spin. The electron leaves the slab. Our own classical correction turns the thin slab, with a hole in every cell, into a thick solid with one hole. It treats the hole as a charge in a layered dielectric (after Komsa and Pasquarello, Phys. Rev. Lett. 110, 095505, 2013), whose permittivity is the slab's own answer to a field in r²SCAN. With a hole the bands' fillings are held, with few or no empty bands, so VASP's warnings of too few bands and of their order are expected. The energy is minimised until a step gains under 3 meV, or for at most 16 steps (twice, if those still gain over 30), in PBEsol from the ground state's orbitals, and then in each other functional from the last one's. That aims at the state which grows out of the ground state, though where the hole pulls an empty level down, electrons can drift into it. Charges are Bader's, from critic2, and count the hole's own. They're only a rough guide to a shift, since a hole makes its atom's basin swell, and the border between two atoms of one element moves easily. So a species' gain of Bader electrons overstates what the hole draws from the slab, most of all where its atom is bonded to the surface. A bond here is a distance within about 0.4 Å of the sum of two covalent radii.", "scale": "The calculation gives only differences, so each functional is made to match one measured line of each element, which no shift depends on: Al 2p3/2 at 72.7 eV from the Fermi level in aluminium (as given by Preobrajenski et al., 2021), with HSE06 made to match r²SCAN on AlCl3 gas instead; Cl 2p3/2 at 207.39 eV in HCl gas (as given by Beach, 1985); Zn 2p3/2 at 1021.8 eV from the Fermi level in zinc (as given by the X-Ray Data Booklet), with HSE06 made to match r²SCAN on ZnMe2 gas instead; O 1s at 539.9 eV in H2O gas (as given by Ozaki et al., 2016). ", "known_errors": "Our lab check was on OH, water and small molecules on oxides, half of them on TiO₂. r²SCAN missed 14 measured shifts between two lines of one element in one sample by 0.30 eV on average, or 11% of their mean size (HSE06 by 0.31 eV and PBEsol by 0.29 eV), and by 1.1 at most, and had the right sign in 14 of the 14 of 0.2 eV or more. It missed 4 distances between lines of unlike elements by 0.34 eV on average, or 0.16% (HSE06 by 0.26 eV and PBEsol by 0.53 eV), and by 0.5 at most. That met our own marks. It had no case like this one, with such a species on this sort of substrate, so these values' errors may be larger. The scale of Al and Zn is set in a metallic crystal, and carries over to other materials less well. On such scales r²SCAN's binding energies of gases were off from measurements by -0.1 to +0.1 eV for Sn, -1.2 to -0.3 eV for Ti, -1.1 to -0.3 eV for Cr, +0.3 to +0.4 eV for Fe and +0.2 to +0.9 eV for Co (at most 0.3%), and no other element was tested. A distance between such a line and another element's has that error too, and shifts between like compounds should be surer. On the molecules by which we chose the PAW files, r²SCAN's shifts differed on average from those of all-electron PySCF, whose whole core relaxes, by 0.15 eV for Al (6%; 6 molecules; 0.09 eV in the final-state part alone), 0.09 eV for Cl (3%; 7 molecules; 0.03 eV in the final-state part alone), 0.14 eV for Zn (6%; 3 molecules; 0.29 eV in the final-state part alone) and 0.03 eV for O (2%; 8 molecules; 0.05 eV in the final-state part alone). In tests on a few insulators and semiconductors, a line moved by 0.03 eV on average and 0.16 at most with the holes twice as far apart, at the same coverage (21 holes, in PBEsol); by 0.03 eV on average and 0.10 at most with a thicker slab (9 holes, in PBEsol); by 0.01 eV on average and 0.08 at most with a finer k-mesh (15 holes, in PBEsol); by 0.03 eV on average and 0.13 at most with a cutoff of 600 eV and exact projectors (9 holes, in r²SCAN). Between our thin slabs of one compound, the distance of the substrate's own lines from each other varies by up to about 0.4 eV (0.7 in SrTiO₃). No shift of a surface species from a free molecule was checked against measurements, and such a one also has the error of the face's vacuum level. The lines are for this coverage, and include the field of the species in the other cells. In three PBEsol tests outside metals, a quarter of the coverage moved a line by 0.14 to 0.37 eV, or 14 to 27% of the species' change to the vacuum level. A line also depends on its structure: bonds 0.02 Å shorter moved one molecule's Hf 4f by 0.22 eV.", "doubts_on_the_structure": ["It counts as whole, but has 1 Al–Cl bond stretched by over 18%, and so has gone part of the way to a reaction."], "substrate": {"about": "Its own lines are of a hole on one atom near the clean slab's middle, which is only 5 Å under its outermost atoms, moved by their initial-state shifts to the mean of that element's atoms there.", "doubt": "This polar slab has a field of its own, which tilted the inner levels by about 0.14 eV a bilayer in a PBEsol test of one ending. That lowers the top's lines against the substrate's own by roughly 0.2 eV, which isn't taken out, and can be most of a shift.", "binding_energy_eV": {"Zn 2p3/2": {"r²SCAN": 1024.07, "HSE06": 1024.06, "PBEsol": 1024.09}, "O 1s": {"r²SCAN": 533.28, "HSE06": 533.11, "PBEsol": 533.52}}, "standard_deviation_of_those_atoms'_levels_in_r²SCAN_eV": {"Zn": 0.13, "O": 0.07}, "electronic_permittivity_in_the_slab's_middle_in_r²SCAN": 4.5, "change_of_the_vacuum_level_from_the_clean_face's_in_r²SCAN_eV": 2.41}, "lines": [{"line": "Al 2p3/2", "atom": "Al1", "which_is": "Al in AlCl3, bonded to 3 Cl, and to 2 O of the surface", "atoms_like_it_with_itself": 1, "bond_lengths_ang": {"Cl": [2.12, 2.38, 2.46], "surface O": [1.8, 1.8]}, "height_over_the_clean_face's_outermost_heavy_atom_ang": 1.5, "binding_energy_eV": {"r²SCAN": 77.89, "HSE06": 77.84, "PBEsol": 77.64}, "shifts": [{"from": "free AlCl3's Al bonded to 3 Cl", "eV": {"r²SCAN": -4.75, "HSE06": -4.8, "PBEsol": -4.76}, "initial-state_part_in_r²SCAN_eV": -3.51, "final-state_part_in_r²SCAN_eV": -1.24}], "in_r²SCAN": {"bader_charge_without_and_with_the_hole_e": [2.44, 2.7], "species'_gain_of_bader_electrons_with_the_hole": 0.32, "correction_for_the_hole's_images_already_included_eV": 3.33}}, {"line": "Cl 2p3/2", "atom": "Cl2", "which_is": "Cl in AlCl3, bonded to Al, and to Zn of the surface", "atoms_like_it_with_itself": 1, "bond_lengths_ang": {"Al": [2.46], "surface Zn": [2.63]}, "height_over_the_clean_face's_outermost_heavy_atom_ang": 1.5, "binding_energy_eV": {"r²SCAN": 201.35, "HSE06": 201.3, "PBEsol": 201.43}, "shifts": [{"from": "free AlCl3's Cl bonded to Al", "eV": {"r²SCAN": -5.08, "HSE06": -5.13, "PBEsol": -5.01}, "initial-state_part_in_r²SCAN_eV": -3.38, "final-state_part_in_r²SCAN_eV": -1.7}], "in_r²SCAN": {"bader_charge_without_and_with_the_hole_e": [-0.79, -0.03], "species'_gain_of_bader_electrons_with_the_hole": 0.2, "correction_for_the_hole's_images_already_included_eV": 3.27}}, {"line": "Cl 2p3/2", "atom": "Cl3", "which_is": "Cl in AlCl3, bonded to Al, and to Zn of the surface", "atoms_like_it_with_itself": 1, "bond_lengths_ang": {"Al": [2.38], "surface Zn": [2.3]}, "height_over_the_clean_face's_outermost_heavy_atom_ang": 1.0, "binding_energy_eV": {"r²SCAN": 202.11, "HSE06": 202.08, "PBEsol": 202.13}, "shifts": [{"from": "free AlCl3's Cl bonded to Al", "eV": {"r²SCAN": -4.32, "HSE06": -4.35, "PBEsol": -4.31}, "initial-state_part_in_r²SCAN_eV": -2.67, "final-state_part_in_r²SCAN_eV": -1.65}], "in_r²SCAN": {"bader_charge_without_and_with_the_hole_e": [-0.73, 0.01], "species'_gain_of_bader_electrons_with_the_hole": 0.21, "correction_for_the_hole's_images_already_included_eV": 3.19}}, {"line": "Cl 2p3/2", "atom": "Cl4", "which_is": "Cl in AlCl3, bonded to Al", "atoms_like_it_with_itself": 1, "bond_lengths_ang": {"Al": [2.12]}, "height_over_the_clean_face's_outermost_heavy_atom_ang": 3.6, "binding_energy_eV": {"r²SCAN": 201.77, "HSE06": 201.75, "PBEsol": 201.83}, "shifts": [{"from": "free AlCl3's Cl bonded to Al", "eV": {"r²SCAN": -4.66, "HSE06": -4.68, "PBEsol": -4.61}, "initial-state_part_in_r²SCAN_eV": -3.57, "final-state_part_in_r²SCAN_eV": -1.09}], "in_r²SCAN": {"bader_charge_without_and_with_the_hole_e": [-0.82, 0.02], "species'_gain_of_bader_electrons_with_the_hole": 0.17, "correction_for_the_hole's_images_already_included_eV": 3.63}}, {"line": "Zn 2p3/2", "atom": "Zn5", "which_is": "surface Zn bonded to 3 O, and to Cl of the species", "atoms_like_it_with_itself": 1, "bond_lengths_ang": {"O": [1.95, 1.99, 1.99], "species Cl": [2.3]}, "height_over_the_clean_face's_outermost_heavy_atom_ang": -1.3, "binding_energy_eV": {"r²SCAN": 1024.61, "HSE06": 1024.66, "PBEsol": 1024.55}, "shifts": [{"from": "the substrate's own line", "eV": {"r²SCAN": 0.54, "HSE06": 0.6, "PBEsol": 0.46}, "initial-state_part_in_r²SCAN_eV": 0.46, "final-state_part_in_r²SCAN_eV": 0.08}], "in_r²SCAN": {"bader_charge_without_and_with_the_hole_e": [1.25, 1.82], "correction_for_the_hole's_images_already_included_eV": 2.95}}, {"line": "O 1s", "atom": "O6", "which_is": "surface O bonded to H and Zn, and to Al of the species", "atoms_like_it_with_itself": 2, "bond_lengths_ang": {"H": [0.97], "Zn": [2.03], "species Al": [1.8]}, "height_over_the_clean_face's_outermost_heavy_atom_ang": 0.6, "binding_energy_eV": {"r²SCAN": 535.33, "HSE06": 535.28, "PBEsol": 535.31}, "shifts": [{"from": "the substrate's own line", "eV": {"r²SCAN": 2.05, "HSE06": 2.16, "PBEsol": 1.78}, "initial-state_part_in_r²SCAN_eV": 0.58, "final-state_part_in_r²SCAN_eV": 1.47}], "in_r²SCAN": {"bader_charge_without_and_with_the_hole_e": [-1.44, -0.9], "correction_for_the_hole's_images_already_included_eV": 3.16}}, {"line": "Zn 2p3/2", "atom": "Zn7", "which_is": "surface Zn bonded to 5 O, and to Cl of the species", "atoms_like_it_with_itself": 1, "bond_lengths_ang": {"O": [2.08, 2.1, 2.1, 2.22, 2.22], "species Cl": [2.63]}, "height_over_the_clean_face's_outermost_heavy_atom_ang": -0.9, "binding_energy_eV": {"r²SCAN": 1024.15, "HSE06": 1024.17, "PBEsol": 1024.06}, "shifts": [{"from": "the substrate's own line", "eV": {"r²SCAN": 0.08, "HSE06": 0.11, "PBEsol": -0.03}, "initial-state_part_in_r²SCAN_eV": -0.34, "final-state_part_in_r²SCAN_eV": 0.42}], "in_r²SCAN": {"bader_charge_without_and_with_the_hole_e": [1.35, 1.91], "correction_for_the_hole's_images_already_included_eV": 2.97}}, {"line": "Zn 2p3/2", "atom": "Zn8", "which_is": "surface Zn bonded to 4 O", "atoms_like_it_with_itself": 2, "bond_lengths_ang": {"O": [1.96, 1.99, 1.99, 2.08]}, "height_over_the_clean_face's_outermost_heavy_atom_ang": -1.3, "binding_energy_eV": {"r²SCAN": 1024.69, "HSE06": 1024.76, "PBEsol": 1024.62}, "shifts": [{"from": "the substrate's own line", "eV": {"r²SCAN": 0.62, "HSE06": 0.7, "PBEsol": 0.54}, "initial-state_part_in_r²SCAN_eV": 0.39, "final-state_part_in_r²SCAN_eV": 0.23}], "in_r²SCAN": {"bader_charge_without_and_with_the_hole_e": [1.3, 1.86], "correction_for_the_hole's_images_already_included_eV": 2.89}}], "agreement_of_the_functionals": {"shifts_whose_sign_they_agree_on": 7, "shifts_whose_sign_they_disagree_on": 0, "other_shifts_within_0.1_eV_of_zero_in_one_or_more": 1, "their_mean_span": "0.14 eV, or 5% of the shifts' mean size"}, "clean_face's_top_atoms'_binding_energies_in_r²SCAN_eV": ["O bonded to H and 3 Zn, 0.0 Å deep: 534.63", "Zn bonded to 5 O, 1.1 Å deep: 1024.53", "Zn bonded to 4 O, 1.4 Å deep: 1024.38", "O bonded to 4 Zn, 1.7 Å deep: 533.29", "O bonded to 4 Zn, 2.1 Å deep: 533.06"], "structure": {"about": "In Å, with z along the outward normal. The atoms with lines are numbered, and the rest of the species and the slab's nearest atoms follow.", "cell_ang": [[11.174, 0.0, 0.0], [-5.587, 9.677, 0.0], [0.0, 0.0, 25.0]], "atoms": ["Al1 0.00 0.00 0.00", "Cl2 -2.46 -0.01 0.04", "Cl3 2.33 0.00 -0.49", "Cl4 0.23 0.00 2.10", "Zn5 2.36 -0.01 -2.78", "O6 -0.17 -1.58 -0.86", "Zn7 -3.46 -0.01 -2.40", "Zn8 2.27 -3.38 -2.78", "H -0.98 -1.97 -0.50", "O -0.18 1.58 -0.86", "O 0.52 0.00 -3.44", "O 0.48 -3.11 -3.55", "O 3.26 -1.72 -3.24", "O 3.26 1.71 -3.25", "O 3.35 -4.98 -3.28", "Zn -0.49 -1.58 -2.86", "O -5.22 -0.01 -3.50", "O 1.27 -4.71 -1.54", "O -2.38 1.57 -3.27", "O -2.38 -1.58 -3.27", "O -4.50 -1.75 -1.50", "O -4.50 1.74 -1.50", "H -0.99 1.96 -0.50", "H 1.17 -4.56 -0.59", "H -4.52 -1.69 -0.54", "H -4.52 1.68 -0.54", "Zn -0.34 -4.75 -2.87", "Zn -5.99 -1.67 -2.84", "Zn -5.99 1.66 -2.84", "Zn 3.29 -4.90 -5.28", "Zn 3.28 -1.65 -5.27", "Zn 3.28 1.63 -5.27"]}, "run_times": ["the ground state of a slab in VASP, in PBEsol and then r²SCAN and then HSE06, with its answer to a field (118 atoms): 1,631 s on 16 vCPUs (Intel Xeon).", "a core hole of a slab in VASP, in PBEsol and then r²SCAN and then HSE06, 8 runs (118 atoms): 1,321 to 2,473 s each on 16 vCPUs (AMD EPYC, Intel Xeon)."]}